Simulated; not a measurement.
{"formula": "MnF2", "space_group": "P4_2/mnm", "property": "the elastic constants, and the bulk, shear and Young's moduli", "method": {"name": "small strains, starting from the crystal as relaxed in r²SCAN+D4", "program": "our DFT code", "run_in": "r²SCAN+D4", "as_run": ["Our DFT code strained the relaxed crystal, in r²SCAN+D4."], "in_general": "The cell is strained slightly along each independent direction, its atoms are relaxed, and the elastic constants are read from the stresses, in the ground state's own method and magnetic order. The moduli are Hill's means for a dense polycrystal at 0 K. They say how a perfect crystal gives at first, and nothing of when it yields or breaks. Our DFT code, VASP or ABINIT gives the forces and stresses, and our own scripts fit the constants to them. Outside our DFT code they also relax the atoms, and they correct VASP's stress for its cutoff."}, "notes": ["Our DFT code strained the relaxed crystal, in r²SCAN+D4."], "caution": "Some of these results are doubtful; see the notes after them.", "values": {"bulk_modulus_in_GPa": 99, "shear_modulus_in_GPa": 28, "Young's_modulus_in_GPa": 77}, "structure": {"cell": {"a": 4.854, "c": 3.29}, "sites": [["Mn", "2a", 0, 0, 0], ["F", "4f", 0.3037, 0.3037, 0]], "relaxed_in": "r²SCAN+D4", "starting_structure": "a measured one from the Crystallography Open Database"}, "notes_on_the_results": {"notes": ["Elastic constants in GPa (atoms relaxed under strains of about 1%, x along a and y in the plane of a and b): C₁₁ = 109, C₁₂ = 92.7, C₁₃ = 81.5, C₃₃ = 171, C₄₄ = 28.2, C₆₆ = 73.7.", "A polycrystal, by Hill's mean: bulk modulus 98.8 GPa, shear modulus 28.1 GPa, Young's modulus 77.0 GPa, Poisson's ratio 0.37. The crystal is so anisotropic that the mean is only a rough guide, since Reuss's and Voigt's bounds put the shear modulus between 21.3 and 34.9 GPa.", "A scan of these strained cells with the program dftd4 found no sharp step in D4."]}, "run_times": {"this_calculation": ["Our DFT code, r²SCAN+D4 relaxation in a fixed cell for the elastic constants, 2 runs (6 atoms, 216 k-points, spin-polarised, 5 steps): 19 to 58 s each on 16 vCPUs (Intel Xeon).", "Our DFT code, r²SCAN+D4 relaxation in a fixed cell for the elastic constants, 3 runs (6 atoms, 216 k-points, spin-polarised): from 23 s (2 steps) to 43 s (4 steps) on 4 vCPUs (Intel Xeon), summing to 91 s.", "dftd4, D4 dispersion coefficients under strain (6 atoms): 1 s on 4 vCPUs (AMD EPYC).", "Together these used 27 vCPU-minutes."]}}